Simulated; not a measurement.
{"formula": "AgMnS2", "space_group": "C2/m", "property": "plasma frequency and Fermi velocity", "method": {"name": "r²SCAN", "program": "The DFT code and BoltzTraP2 26.3.1", "known_error": "In our tests on 28 metals, its plasma frequencies missed the measured ones by 13% in the median and were mostly too high, most of all in the magnets Fe and FeSn, at 1.7 and 2.6 times the measured."}, "notes": ["BoltzTraP2 interpolated the bands from 2665 irreducible k-points. The sums over the Fermi surface are at 300 K, without spin–orbit coupling. The plasma frequency is Drude's, unscreened. All electrons are taken to have one mean free path λ, which isn't calculated. Correlations that make electrons heavier are left out.", "These are the figures of the magnetic order that is given, and can change much with that order.", "The remaining notes are on the crystal's structure and ground state.", "Without a U, r²SCAN can turn an insulating sulfide or selenide with moments into a metal, as r²SCAN did GaV₄S₈ in our tests, though most such metals had no gap in HSE06 either.", "r²SCAN can give a metal moments that are too large, or that the real one lacks, and can choose the wrong order."], "caution": "The crystal's structure or ground state is in some doubt; see the notes after the results.", "structure": {"cell": {"a": 5.976, "b": 3.658, "c": 7.672, "beta": 110.24}, "sites": [["Ag", "2a", 0, 0, 0], ["Mn", "2c", 0, 0, 0.5], ["S", "4i", 0.2463, 0, 0.3174]], "relaxed_in": "r²SCAN", "starting_structure": "a calculated one from the Alexandria database"}, "values": {"plasma_frequency_eV": 1.88, "rms_fermi_velocity_1e5_m_per_s": 3.48, "resistivity_times_mean_free_path_1e-16_ohm_m2": 51.5, "lowest_plasma_frequency_eV": 1.35, "highest_plasma_frequency_eV": 2.13, "resistivity_times_mean_free_path_along_best_axis_1e-16_ohm_m2": 38.5, "resistivity_times_mean_free_path_along_worst_axis_1e-16_ohm_m2": 95.8}, "ground_state": {"method": "r²SCAN", "program": "dft", "energy_above_hull_meV_per_atom": 28, "magnetic_order": "antiferromagnetic"}, "notes_on_the_results": {"notes": ["The plasma frequency is 2.13 eV along b, 2.06 at 9° from the normal to the bc plane and 1.35 at 9° from c, with a root mean square of 1.88. On their own k-mesh, these sums have 0.22 states per eV and atom at the Fermi level.", "The resistivity times λ is 38.5 × 10⁻¹⁶ Ω m² along b, 45.7 at 5° from the normal to the bc plane and 95.8 at 5° from c, with a harmonic mean of 51.5.", "The remaining notes are on the crystal's structure and ground state.", "The crystal's relaxation began in space group R-3m with 4 atoms in the primitive cell, and didn't keep that symmetry.", "The pattern of the opposed spins is in doubt, since the order that was lowest in rougher runs seems to lack a change of structure by which the ground state gained.", "Against the structure on which the magnetic orders were first compared, the lowest one's relaxation strains the crystal by up to 11.9% and shifts atoms by up to 0.22 Å."]}, "run_times": {"this_property": ["r²SCAN single point with band energies, 11 runs (8 atoms, 1,600 k-points, spin-polarised): from 27 s (bands at 132 k-points) to 46 s (bands at 488 k-points) on 16 vCPUs (AMD EPYC), summing to 6.9 min.", "BoltzTraP2, band interpolation and Boltzmann transport, 4 runs (8 atoms, 4 bands): from 4 s (132 irreducible k-points) to 40 s (2,665 irreducible k-points) on 4 vCPUs (AMD EPYC), summing to 54 s.", "Together these used 1.9 vCPU-hours."]}}